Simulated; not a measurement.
{"formula": "Ni3Al", "space_group": "Pm-3m", "property": "relaxed structure and ground state", "method": {"name": "PBEsol", "program": "VASP 6.6.1", "in_general": "The crystal is relaxed with density functional theory in VASP, a plane-wave PAW code, using PBEsol, a GGA functional, with spin. DFT starts from a learned potential's guess (PET-MAD or PET-OMat) where that lies near the starting structure, and from the starting structure too where the guess goes far. A few collinear magnetic orders are tried wherever a moment survives, and the relaxation keeps the starting symmetry unless such an order lowers it. All this is at 0 K, for perfectly ordered crystals, without zero-point energy, spin–orbit coupling, a Hubbard U or long-range dispersion forces. VASP gives the energies, forces and stresses, and our own optimiser moves the atoms and the cell, with the stress corrected for the finite cutoff."}, "caution": "Some of these results are doubtful; see the notes after them.", "values": {"volume_Å3_per_atom": 10.91, "density_g_per_cm3": 7.72, "formation_energy_eV_per_atom": -0.445, "band_gap_eV": 0.0, "magnetic_order": "ferromagnetic", "net_spin_moment_μB_per_formula_unit": 0.71, "largest_atomic_spin_moment_μB": 0.26}, "structure": {"cell": {"a": 3.521}, "sites": [["Ni", "3c", 0, 0.5, 0.5], ["Al", "1a", 0, 0, 0]], "relaxed_in": "PBEsol", "starting_structure": "a calculated one from the Materials Project", "before_relaxation": {"space_group": "Pm-3m", "cell": {"a": 3.523}, "sites": [["Ni", "3c", 0, 0.5, 0.5], ["Al", "1a", 0, 0, 0]]}}, "notes_on_the_results": {"notes": ["Relaxed Ni₃Al: space group Pm-3m, 4 atoms in the primitive cell, 10.91 Å³ per atom, 7.72 g/cm³", "Neighbours: Ni has 8 Ni at 2.49 Å and 4 Al at 2.49 Å [cuboctahedron]. Al has 12 Ni at 2.49 Å [cuboctahedron]. The shortest Al–Al distance is 3.52 Å.", "Formation energy: −0.445 eV per atom, from ferromagnetic fcc Ni (space group Fm-3m) and fcc Al (space group Fm-3m).", "Magnetism: ferromagnetic, with a net moment of 0.71 μB per formula unit (μ₀M = 0.189 T). The moments within atomic spheres, whose radii are about 0.4 of each atom's shortest bond and so grow with it, are Ni 0.26 μB. DFT often gives a metal weak moments that the real one lacks, so these may not be real.", "This is the lowest state found from seven collinear starts. On the structure relaxed from parallel spins, rougher runs with fewer k-points give the states these energies in meV per Ni: parallel, 0; no moments, +4.1. With each relaxed and with the full k-points, the best other state lies 4.9 meV per Ni higher.", "Band gap (PBEsol): none, so it is a metal. The density of states at the Fermi level, averaged over about 0.1 eV, is 0.87 per eV per atom. Its spin polarisation is 54%, in favour of the minority spin."]}, "run_times": {"this_calculation": ["VASP, PBEsol single point, 10 runs (light settings): from 9 s (4 atoms, 9×9×9 k-mesh) to 81 s (8 atoms, 432 k-points, spin-polarised) on 16 vCPUs, summing to 5.8 min.", "The learned potential PET-OMat, finite-difference Hessian to precondition DFT's relaxation, 4 runs (4 atoms): 7 to 13 s each on 4 vCPUs (AMD EPYC), summing to 37 s.", "VASP, PBEsol relaxation, 4 runs (4 atoms, 3 steps): from 21 s (500 k-points) to 87 s (2,916 k-points, spin-polarised) on 16 vCPUs, summing to 3.4 min.", "VASP, PBEsol single point with band energies (4 atoms, 2,916 k-points, bands at 118 k-points, spin-polarised): 58 s on 16 vCPUs (AMD EPYC).", "Together these used 2.8 vCPU-hours."]}}